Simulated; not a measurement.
{"formula": "Cu2ZnGeTe4", "space_group": "I-42m", "property": "relaxed structure and formation energy", "method": {"name": "r²SCAN+rVV10", "program": "dft", "known_error": "On compounds with a large volume per atom in our tests, it missed measured formation enthalpies by 0.06 eV per atom and volumes by 1.7% on average. Its competing phases and elements may have used any of our builds. Put on one zero, their energies agreed within 0.13 meV per atom in nine of ten, but about one magnetic run in fifty ended in another state."}, "notes": ["A learned potential took the relaxation's first steps, and DFT finished it. No distortion of lower symmetry was looked for, except any that an order of spins or orbitals brings, so the crystal may be unstable against one.", "The values with spin–orbit coupling rest on a further run, with no atom moved. All the others leave it out.", "The hull is built from a list of measured and predicted phases of these elements, in the same method. Most of those were relaxed by a learned potential and then loosely by DFT, which in a few left the potential's cell as it was.", "In our tests the cohesive energies of 22 transition metals missed by 0.4 eV per atom on average, and a compound carries its elements' errors in proportion.", "The formation energy is relative to fcc Cu, hcp Zn, diamond Ge and trigonal Te.", "r²SCAN+rVV10 puts Cu's and Ag's filled d levels too high, so such a compound's gap is typically 0.6 to 1.1 eV too narrow, and can close."], "caution": "Some of these results are doubtful; see the notes after them.", "values": {"formation_energy_eV_per_atom": -0.204, "energy_above_hull_meV_per_atom": 14, "cohesive_energy_eV_per_atom": 3.21, "band_gap_eV": 0.0, "states_at_fermi_level_per_eV_per_atom": 0.04, "unenhanced_sommerfeld_coefficient_mJ_per_K2_per_mol_of_atoms": 0.08, "density_g_per_cm3": 6.01, "volume_Å3_per_atom": 26.76, "magnetic_order": "none", "formation_energy_with_spin_orbit_eV_per_atom": -0.197, "band_gap_with_spin_orbit_eV": 0.0, "states_at_fermi_level_with_spin_orbit_per_eV_per_atom": 0.04, "dimensions_of_bonding": 3, "is_polar": false, "nearest_neighbours_Å": {"Cu–Te": 2.54, "Ge–Te": 2.63, "Zn–Te": 2.65}, "neighbours": {"Cu": "4 Te at 2.54 Å [CuTe₄ tetrahedron]", "Zn": "4 Te at 2.65 Å [ZnTe₄ tetrahedron]", "Ge": "4 Te at 2.63 Å [GeTe₄ tetrahedron]", "Te": "2 Cu at 2.54 Å, 1 Ge at 2.63 Å and 1 Zn at 2.65 Å"}, "lowest_mixture_of_other_formulas": [{"formula": "Cu3GeTe4", "space_group": "I-42m", "share_of_atoms": 0.667, "formation_energy_eV_per_atom": -0.117, "structure_is_by_analogy": true}, {"formula": "ZnTe", "space_group": "F-43m", "share_of_atoms": 0.25, "formation_energy_eV_per_atom": -0.534, "structure_is_from": "the Materials Project"}, {"formula": "GeTe", "space_group": "R-3m", "share_of_atoms": 0.083, "formation_energy_eV_per_atom": -0.069, "structure_is_from": "Alexandria"}], "energy_above_that_mixture_meV_per_atom": 14}, "measured": ["Measured: density 6.067 g/cm³ (stannite, 300 K, X-ray)."], "structure": {"cell": {"a": 5.994, "c": 11.917}, "sites": [["Cu", "4d", 0, 0.5, 0.25], ["Zn", "2a", 0, 0, 0], ["Ge", "2b", 0, 0, 0.5], ["Te", "8i", 0.2487, 0.2487, 0.3674]], "relaxed_in": "r²SCAN+rVV10", "before_relaxation": {"source": "a calculated one from the Materials Project", "space_group": "I-42m", "cell": {"a": 6.093, "c": 12.067}, "sites": [["Cu", "4d", 0, 0.5, 0.25], ["Zn", "2a", 0, 0, 0], ["Ge", "2b", 0, 0, 0.5], ["Te", "8i", 0.2487, 0.2487, 0.3668]]}}, "notes_on_the_results": {"notes": ["The states at the Fermi level are averaged over about 0.1 eV. Its bands overlap so little that this average may be what gives it most of them, so they and the Sommerfeld coefficient are only rough.", "Through its 4 Te, Cu shares corners with 4 Cu (Cu–Te–Cu 113°), 4 Zn and 4 Ge. Through its 4 Te, Zn shares corners with 8 Cu and 4 Ge. Through its 4 Te, Ge shares corners with 8 Cu and 4 Zn.", "Another structure of this formula, one from the Materials Project in space group I-4, lies 3 meV per atom below the crystal, which counts as a tie, and has nearly the same volume.", "The relaxed crystal is itself among the listed phases, one from the Materials Project, and the Materials Project or the COD lists a sample in its space group.", "No lower state came from starting with parallel spins.", "It has no gap, as the valence and conduction bands overlap, by at least 0.11 eV.", "With spin–orbit coupling it has no gap, as the valence and conduction bands overlap by at least 0.24 eV. Without it there is none, as they overlap by at least 0.11 eV. The two overlaps come from different k-points, so a change in them needn't all be the coupling's."]}, "run_times": {"relaxation_and_ground_state": ["r²SCAN+rVV10 single point, 5 runs (8 atoms): from 7 s (147 k-points, light settings) to 17 s (432 k-points) on 4 vCPUs, summing to 56 s.", "r²SCAN+rVV10 relaxation (8 atoms, 200 k-points, 5 steps): 29 s on 4 vCPUs (Intel Xeon 6975P-C).", "r²SCAN+rVV10 single point with band energies, 3 runs (8 atoms, 200 k-points): from 18 s (bands at 14 k-points) to 84 s (bands at 301 k-points) on 4 vCPUs (Intel Xeon 6975P-C), summing to 2.2 min.", "r²SCAN+rVV10 single point with density of states (8 atoms, 5×5×5 k-mesh, 10×10×10 k-mesh for the density of states): 12 s on 16 vCPUs (AMD EPYC).", "r²SCAN+rVV10+SOC single point with density of states (8 atoms, 5×5×5 k-mesh, 10×10×10 k-mesh for the density of states): 2.8 min on 16 vCPUs (Intel Xeon).", "r²SCAN+rVV10+SOC single point with band energies (8 atoms, 5×5×5 k-mesh, bands at 8 k-points): 24 s on 4 vCPUs (AMD EPYC 9R45).", "Together these used 65 vCPU-minutes."]}}